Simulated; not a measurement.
{"formula": "Bi10Mo3O24", "space_group": "C2", "property": "relaxed structure and formation energy", "method": {"name": "r²SCAN", "program": "dft", "known_error": "On oxides and halides in our tests, it missed measured formation enthalpies by 0.07 eV per atom and volumes by 1% on average. Its competing phases and elements may have used one too. Put on one zero, their energies agreed within 0.13 meV per atom in nine of ten, but about one magnetic run in fifty ended in another state."}, "notes": ["A learned potential took the relaxation's first steps, and DFT finished it. No distortion of lower symmetry was looked for, except any that an order of spins or orbitals brings, so the crystal may be unstable against one.", "The values with spin–orbit coupling rest on a further run, with no atom moved. All the others leave it out. In our tests on four compounds of Pb, formation energies lay 0.12 eV per atom below measured enthalpies on average without the coupling, and 0.03 below with it.", "The hull is built from a list of measured and predicted phases of these elements, in the same method. Most of those were relaxed by a learned potential and then loosely by DFT, which in a few left the potential's cell as it was.", "In our tests the cohesive energies of 22 transition metals missed by 0.4 eV per atom on average, and a compound carries its elements' errors in proportion.", "Without spin–orbit coupling, which lowers free atoms of Tl, Pb, Bi and Po, the cohesive energy is too high.", "A label such as Bi1 counts that element's sites, in the structure's order.", "The formation energy is relative to rhombohedral Bi, bcc Mo and O₂ molecules.", "Our list of phases has no other structure of this formula, so none was compared.", "With spin–orbit coupling a gap in r²SCAN is usually too narrow, so it needn't be nearer the real one than the gap without."], "caution": "Some of these results are doubtful; see the notes after them.", "structure": {"cell": {"a": 23.734, "b": 5.658, "c": 8.729, "beta": 95.89}, "sites": [["Bi", "4c", 0.0367, 0.0003, 0.324], ["Bi", "4c", 0.0759, 0.5, 0.5907], ["Bi", "4c", 0.1483, 0.4789, 0.2475], ["Bi", "4c", 0.1929, 0.9182, 0.5458], ["Bi", "4c", 0.2397, 0.4764, 0.8126], ["Mo", "2a", 0, 0.5169, 0], ["Mo", "4c", 0.1265, 0.9575, 0.9251], ["O", "2b", 0, 0.2047, 0.5], ["O", "2b", 0, 0.7186, 0.5], ["O", "4c", 0.0102, 0.3472, 0.8353], ["O", "4c", 0.06, 0.6987, 0.0512], ["O", "4c", 0.0757, 0.892, 0.7666], ["O", "4c", 0.1029, 0.2669, 0.405], ["O", "4c", 0.1086, 0.1364, 0.0813], ["O", "4c", 0.1084, 0.7557, 0.4247], ["O", "4c", 0.171, 0.7153, 0.9892], ["O", "4c", 0.1757, 0.1386, 0.8372], ["O", "4c", 0.1757, 0.5725, 0.6438], ["O", "4c", 0.222, 0.7493, 0.3478], ["O", "4c", 0.2231, 0.2642, 0.313]], "relaxed_in": "r²SCAN", "before_relaxation": {"source": "a calculated one from the Materials Project", "space_group": "C2", "cell": {"a": 23.659, "b": 5.648, "c": 8.698, "beta": 95.62}, "sites": [["Bi", "4c", 0.0369, 0, 0.3231], ["Bi", "4c", 0.0756, 0.4997, 0.5918], ["Bi", "4c", 0.1485, 0.4834, 0.2489], ["Bi", "4c", 0.1936, 0.9233, 0.5463], ["Bi", "4c", 0.2385, 0.4764, 0.8148], ["Mo", "2a", 0, 0.5142, 0], ["Mo", "4c", 0.1255, 0.9574, 0.9259], ["O", "2b", 0, 0.2118, 0.5], ["O", "2b", 0, 0.7268, 0.5], ["O", "4c", 0.0126, 0.3438, 0.837], ["O", "4c", 0.0597, 0.6956, 0.058], ["O", "4c", 0.0738, 0.886, 0.7704], ["O", "4c", 0.1041, 0.2636, 0.4075], ["O", "4c", 0.1075, 0.1367, 0.0821], ["O", "4c", 0.1088, 0.7533, 0.4212], ["O", "4c", 0.1711, 0.7184, 0.9912], ["O", "4c", 0.1738, 0.1399, 0.8338], ["O", "4c", 0.1742, 0.5757, 0.6459], ["O", "4c", 0.2233, 0.7457, 0.3479], ["O", "4c", 0.224, 0.2624, 0.3147]]}}, "values": {"formation_energy_eV_per_atom": -1.628, "energy_above_hull_meV_per_atom": 0, "cohesive_energy_eV_per_atom": 4.54, "band_gap_eV": 3.04, "gap_is_direct": true, "least_direct_gap_eV": 3.04, "density_g_per_cm3": 7.87, "volume_Å3_per_atom": 15.76, "magnetic_order": "none", "formation_energy_with_spin_orbit_eV_per_atom": -1.502, "band_gap_with_spin_orbit_eV": 2.92, "least_direct_gap_with_spin_orbit_eV": 2.92, "dimensions_of_bonding": 3, "is_polar": true, "nearest_neighbours_Å": {"Mo–O": 1.77, "Bi–O": 2.08}, "neighbours": {"Bi1": "8 O at 2.17 to 3.03 Å", "Bi2 and Bi3": "7 O at 2.18 to 2.90 Å", "Bi4": "7 O (4 at 2.15 to 2.40 and 3 at 2.84 to 2.96 Å) [1 more O at 3.07 Å]", "Bi5": "6 O (3 at 2.08 to 2.20 and 3 at 2.46 to 2.99 Å)", "Mo1": "4 O (2 at 1.77 and 2 at 1.78 Å) [MoO₄ tetrahedron, angles 106 to 114°]", "Mo2": "5 O (4 at 1.78 and 1 at 2.49 Å)", "O1": "4 Bi (2 at 2.17 and 2 at 2.52 Å, the nearest two 116° apart)", "O2 and O8": "4 Bi at 2.24 to 2.46 Å", "O3, O7 and O10": "1 Mo at 1.77 to 1.78 Å and 2 Bi (1 at 2.46 to 2.59 and 1 at 2.90 to 2.96 Å)", "O4": "2 Mo at 1.78 and 2.49 Å (139° apart) and 2 Bi at 2.85 and 3.03 Å", "O5": "1 Mo at 1.78 Å and 2 Bi at 2.70 and 2.77 Å", "O6 and O11": "3 Bi at 2.08 to 2.40 Å", "O9": "1 Mo at 1.78 Å and 3 Bi (2 at 2.72 and 1 at 2.99 Å)", "O12": "4 Bi (3 at 2.15 to 2.42 and 1 at 2.84 Å)", "O13": "4 Bi (3 at 2.18 to 2.40 and 1 at 2.96 Å)"}, "shortest_distances_of_other_pairs_Å": {"Bi–Bi": 3.52, "Bi–Mo": 3.72}, "lowest_mixture_of_other_formulas": [{"formula": "Bi14Mo5O36", "space_group": "C2", "share_of_atoms": 0.849, "formation_energy_eV_per_atom": -1.665, "structure_is_from": "the Materials Project"}, {"formula": "Bi14MoO24", "space_group": "P1", "share_of_atoms": 0.151, "formation_energy_eV_per_atom": -1.393, "structure_is_from": "the Materials Project"}], "energy_above_that_mixture_meV_per_atom": -4}, "notes_on_the_results": {"notes": ["Through its 6 to 8 O, each Bi shares edges with 4 to 8 Bi and 0 to 1 Mo, and corners with 1 to 5 Bi and 1 to 3 Mo. Through its 4 O, Mo1 shares corners with 8 Bi and 2 Mo (Mo–O–Mo 139°). Through its 5 O, Mo2 shares edges with 2 Bi, and corners with 7 Bi and 1 Mo (Mo–O–Mo 139°).", "The relaxed crystal is itself among the listed phases, one from the Materials Project, and the Materials Project or the COD lists a sample in its space group.", "No moments survive from a start with parallel spins.", "The band gap is direct, at a point near k = (0.73, 0, −0.52). Here k is in the reciprocal axes of the conventional cell.", "Its band edges weren't searched for again with spin–orbit coupling, so its gap with that may be too wide.", "Without spin–orbit coupling, a wide gap in r²SCAN of an oxide of Bi is typically within about 10% of the measured edge of absorption."]}, "run_times": {"relaxation_and_ground_state": ["The learned potential PET-MAD, first guess at the structure, which DFT may not use (37 atoms): 19 s on 4 vCPUs (AMD EPYC).", "r²SCAN single point, 3 runs (37 atoms): from 37 s (15 k-points) to 1.7 min (25 k-points, spin-polarised) on 4 vCPUs, summing to 3.3 min.", "r²SCAN relaxation (37 atoms, 25 k-points, 9 steps): 77 s on 4 vCPUs (AMD EPYC 9R45).", "r²SCAN single point with band energies, 3 runs (37 atoms, 25 k-points): from 21 s (bands at 10 k-points) to 54 s (bands at 56 k-points) on 16 vCPUs (AMD EPYC), summing to 1.9 min.", "r²SCAN+SOC single point with band energies (37 atoms, 15 k-points, bands at 14 k-points): 59 s on 16 vCPUs (AMD EPYC).", "Together these used 65 vCPU-minutes."]}}